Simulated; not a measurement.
{"formula": "NiTiO3", "space_group": "R-3", "property": "the optical frequencies, with the atoms that move in each", "method": {"name": "lattice dynamics at Γ, starting from the crystal as relaxed in vdW-DF3-opt2", "program": "VASP 6.6.1", "run_in": "vdW-DF3-opt2", "as_run": ["VASP calculated the vibrations at Γ from displacements in vdW-DF3-opt2, for the relaxed crystal, in its magnetic order."], "in_general": "The harmonic frequencies at the zone centre of the primitive cell are calculated in the ground state's own method and magnetic order, for a metal or an insulator. They leave out the longitudinal shift, anharmonicity and the rest of the zone, so they can't show that a crystal is stable. Against 15 or more crystals' measurements, r²SCAN's and HSE06's highest frequency was typically 2 or 3% off, more if soft. Our DFT code gives the force constants, or VASP the forces on displaced atoms, from which our own scripts take them. The scripts impose the crystal's symmetry and the acoustic sum rule, and find the modes."}, "notes": ["VASP calculated the vibrations at Γ from displacements in vdW-DF3-opt2, for the relaxed crystal, in its magnetic order."], "structure": {"cell": {"a": 5.032, "c": 13.647}, "sites": [["Ni", "6c", 0, 0, 0.151], ["Ti", "6c", 0, 0, 0.356], ["O", "18f", 0.0121, 0.6981, 0.2523]], "relaxed_in": "vdW-DF3-opt2", "starting_structure": "a measured one from the Crystallography Open Database"}, "values": {"lowest_optical_vibration_at_Γ_in_cm⁻¹": 193, "highest_vibration_at_Γ_without_the_longitudinal_shift_in_cm⁻¹": 654}, "notes_on_the_results": {"notes": ["Optical vibrations at Γ in cm⁻¹, each with the element that has the largest share of its kinetic energy: 193 (81% Ni), 225 (79% Ti), 228 (×2, 49% Ti), 229 (×2, 86% Ni), 267 (52% Ni), 280 (×2, 93% O), 303 (×2, 78% O), 330 (×2, 54% Ti), 344 (51% O), 379 (99% O), 408 (×2, 94% O), 438 (×2, 76% O), 457 (96% O), 463 (75% O), 525 (×2, 87% O), 585 (×2, 87% O), 633 (97% O), 654 (99% O). In a polar crystal these are the transverse frequencies.", "Each element's frequency in cm⁻¹, if one of its atoms moved in every primitive cell, all in step, with the other atoms held, as a root mean square over sites and directions: Ni 225, Ti 319 and O 440. The root mean square of all the frequencies at Γ, with the three acoustic ones as zero, is 383 cm⁻¹."]}, "run_times": {"this_calculation": ["VASP, vdW-DF3-opt2 forces in one displaced cell for Γ phonons, 10 runs (20 atoms, 108 k-points, spin-polarised): 8.7 to 17 min each on 16 vCPUs, summing to 2.2 h."]}}